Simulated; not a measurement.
{"formula": "MgZnSe2", "space_group": "R3m", "property": "surface energy and band edges", "of": {"face": "(0 1 -1 5)", "terminations": ["Zn, with Se at 0.37 Å beneath it as cut", "Se, with Mg at 0.29 Å beneath it as cut"]}, "method": {"name": "r²SCAN+rVV10 on a slab", "program": "dft"}, "notes": ["The cut breaks 5.5 Mg–Se (2.53 to 2.57 Å) and 2.7 Zn–Se (2.48 Å) bonds per nm², for the two new faces together.", "The slab's two sides differ, so its energy and stress are their means, and any pair of numbers is in the order of the terminations.", "The slab is bare and stoichiometric. A learned potential (PET-OMat) chose its cut.", "The remaining notes are on the crystal's structure and ground state.", "The gap in r²SCAN+rVV10 is typically 20 to 30% too narrow, by our tests."], "caution": "Some of these results are doubtful; see the notes after them.", "values": {"mean_surface_energy_J_per_m2": null, "ionisation_energy_eV": null, "electron_affinity_eV": null}, "structure": {"cell": {"a": 4.084, "c": 20.106}, "sites": [["Mg", "3a", 0, 0, 0], ["Zn", "3a", 0, 0, 0.5001], ["Se", "3a", 0, 0, 0.1279], ["Se", "3a", 0, 0, 0.6216]], "relaxed_in": "r²SCAN+rVV10", "starting_structure": "a calculated one from the Alexandria database", "slab": {"atoms": 32, "thickness_A": 21.2, "surface_cell": {"a": 4.08, "b": 9.16, "gamma": 77.1}}}, "ground_state": {"method": "r²SCAN+rVV10", "program": "dft", "energy_above_hull_meV_per_atom": 32, "magnetic_order": "none"}, "notes_on_the_results": {"notes": ["As cut, the slab has an electric field inside, from a polar cut or from charge that passes between its sides, and it wasn't relaxed. Another termination of this face needn't have one. Such a field tilts a slab's levels, and makes its energy depend on its thickness. So its figures are unreliable, and none is given as a value.", "The remaining notes are on the crystal's structure and ground state.", "Another structure of this formula, one from Alexandria in space group Pna2_1, lies 8 meV per atom below the crystal."], "on_the_method": {"known_error": "None applies, since it gives no value."}}, "run_times": {"this_property": ["The learned potential PET-OMat, first guess at the structure, which DFT may not use (4 atoms): 12 s on 4 vCPUs (Intel Xeon).", "The learned potential PET-OMat, screening and relaxations of candidate slabs, 4 runs (at most 128 atoms): from 29 s (1 face) to 2.5 min (12 faces) on 16 vCPUs, summing to 5.3 min.", "r²SCAN+rVV10 relaxation in a fixed cell, 6 runs (cell with vacuum): from 19 s (40 atoms, 4 k-points, 5 steps) to 1.8 min (56 atoms, 4 k-points, 8 steps) on 16 vCPUs, summing to 5.3 min.", "r²SCAN+rVV10 single point, 13 runs (cell with vacuum): from 10 s (40 atoms, 4 k-points) to 2.7 min (32 atoms, 84 k-points) on 16 vCPUs, summing to 11 min.", "r²SCAN+rVV10 single point, 7 runs: from 11 s (4 atoms, 120 k-points) to 3.0 min (4 atoms, 2,100 k-points) on 4 vCPUs (Intel Xeon), summing to 6.1 min.", "r²SCAN+rVV10 single point with band energies, 3 runs (cell with vacuum): from 63 s (40 atoms, 9 k-points, bands at 20 k-points) to 80 s (56 atoms, 9 k-points, bands at 20 k-points) on 16 vCPUs, summing to 3.5 min.", "r²SCAN+rVV10 single point with band energies, 2 runs (4 atoms, bands at 1 k-point): 5 s (64 k-points) and 6 s (108 k-points) on 4 vCPUs (Intel Xeon).", "HSE06 single point, 4 runs: from 18 s (4 atoms, 108 k-points) to 2.1 min (40 atoms, 4 k-points, cell with vacuum) on 16 vCPUs, summing to 5.0 min.", "Together these used 8.6 vCPU-hours.", "These runs were for 5 cuts of its faces together."]}}